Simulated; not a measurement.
{"formula": "CaCuAs", "space_group": "P6_3/mmc", "property": "point defect", "of": {"defect": "O on As's site"}, "method": {"name": "r²SCAN supercell at one k-point, searched from several starting structures in PBEsol, corrected for its size, and set against HSE06's band edges", "program": "VASP 6.6.1, with our DFT code for the band edges and the permittivity, and pydefect 0.10.1 for the correction"}, "notes": ["Charges from +1 to −1 were calculated, in a supercell of 48 atoms whose images lie 10.7 Å apart. There, at one mean-value k-point, away from Γ, VASP relaxed 13 defect structures with PBEsol, and then, with r²SCAN, the best at each charge that the defect held. A relaxation stops, often at its first step in the second functional, once it is predicted to gain under 4 meV more in the first or 8 meV in the second, and that gain is counted. One that runs out of steps may have up to 50 meV left. The size correction (after Kumagai and Oba) uses a static permittivity of 20 to 22 by axis.", "O₂ is taken as no richer than at 1000 K and 1 bar, and all else is at 0 K."], "caution": "Some of these results are doubtful; see the notes after them.", "structure": {"cell": {"a": 4.158, "c": 7.945}, "sites": [["Ca", "2a", 0, 0, 0], ["Cu", "2c", "1/3", "2/3", 0.25], ["As", "2d", "1/3", "2/3", 0.75]], "relaxed_in": "r²SCAN", "starting_structure": "a calculated one from the Materials Project"}, "values": {"host_band_gap_eV": 0.52, "stable_charges": [1, -1], "further_charges_may_be_stable": true, "transition_levels": [{"charges": "+1/-1", "above_valence_band_eV": 0.1, "below_conduction_band_eV": 0.42}], "formation_energy_with_fermi_level_at_valence_band_top_eV": {"+1": 3.86, "0": 3.97, "-1": 4.06}, "formation_energy_with_fermi_level_in_mid_gap_eV": 3.8, "growth_for_these_energies": {"favours_the_defect": "most", "chemical_potentials_from_elements_at_0_K_eV": {"O": -3.72, "As": -0.12}, "in_equilibrium_with": ["elemental Cu", "solid CaO from the Materials Project"]}}, "ground_state": {"method": "r²SCAN", "program": "our DFT code", "energy_above_hull_meV_per_atom": 0, "magnetic_order": "none"}, "notes_on_the_results": {"notes": ["Aligned by the mean electrostatic potential, HSE06's valence-band top lies 0.27 eV below r²SCAN's, and its conduction-band bottom 0.12 eV above r²SCAN's, whose gap is 0.13 eV with the supercell's settings. Unless it is said below, a deep level stays put while those edges move, so its depth changes by that edge's shift.", "The level (+1/−1) takes more than one electron at once, but there the charge 0 lies 0.01 eV higher, so near that a negative U isn't shown.", "At a charge of +1, it has 2 Cu at 2.00 Å and 2 Ca at 2.31 Å, where As had 3 Cu at 2.40 Å and 6 Ca at 3.12 Å (of which 4 Ca are now 3.66 to 3.70 Å away and 1 Cu is now 3.66 Å away), and lies 1.0 Å off the site. At a charge of −1, it has 1 Cu at 2.12 Å and 3 Ca at 2.18 to 2.21 Å, where As had 3 Cu at 2.40 Å and 6 Ca at 3.12 Å (of which 3 Ca are now 4.49 to 4.57 Å away and 3 Cu are now 2.98 to 3.17 Å away), and lies 1.8 Å off the site.", "The level (+1/−1) lies so near the valence-band top that the charge +1 may not be stable. Only the nearest neighbours are listed, so longer bonds may be left out.", "The remaining notes are on the crystal's structure and ground state.", "In r²SCAN, a gap as narrow as this crystal's is often half the real one, or less."], "on_the_method": {"known_error": "Twenty donors' levels were 0.15 eV from measured ones on average, but the seven deeper than 0.1 eV were 0.4 off and the worst 1.4; formation energies were 0.5 eV off for Schottky and Frenkel pairs, nearly all in halides, and a like calculation of neutral oxygen vacancies was 0.8 eV off."}}, "run_times": {"this_property": ["Our DFT code, r²SCAN single point (6 atoms, 108 k-points): 4 s on 4 vCPUs (AMD EPYC).", "Our DFT code, HSE06 single point with band energies (6 atoms, 196 k-points, bands at 2 k-points): 40 s on 16 vCPUs (AMD EPYC).", "Our DFT code, r²SCAN single point with band energies (6 atoms, 196 k-points, bands at 4 k-points): 6 s on 4 vCPUs (AMD EPYC).", "Our DFT code, r²SCAN DFPT Γ-point phonons, permittivity and Born charges with their ground state (6 atoms, 256 k-points, further k-points of its own for the field's response): 41 s on 16 vCPUs (AMD EPYC).", "pydefect, finite-size charge corrections, 11 runs: 2 to 3 s each on 4 vCPUs, summing to 24 s.", "Its runs, timed or not, include those on the perfect crystal, and any on an element, but not those behind its hull of competing phases."]}}